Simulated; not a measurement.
{"material": "amorphous Sm₀.₇B₀.₃O₁.₅ on Si", "family": "amorphous insulators on silicon, germanium and other cubic channels", "design": {"channel": "Si", "host": "Sm", "guest": "B", "share": 0.3, "nitrogen": 0}, "what": "one periodic stack of amorphous Sm₀.₇B₀.₃O₁.₅ and Si(001), with two interfaces", "formula": "Sm32B14O85Si88", "method": "A stack is periodic, with two abrupt interfaces on Si(001), and has no native oxide, interlayer, hydrogen or fixed charge. The insulator has just enough extra anions to take the electrons of the faces' cut bonds. The insulator was melted and quenched between the faces by the learned potential PET-MAD, with every mass set to 25 u, under restraints that keep the channel whole, its back bonds free of anions, the anions apart and the film unpolarised. Then r²SCAN relaxed it for up to about eight steps at one k-point, with the channel's inner planes held, and lined up the two sides by the potentials at their atoms. The insulator's edges are medians over 6 cells of the glass alone, which PET-MAD quenched and r²SCAN relaxed. They are from PBE0 with 1/ε∞ of exact exchange, in one snapshot of PET-MAD's zero-point and 300 K vibrations. The channel's edges are HSE06's at r²SCAN's lattice, with the valence edge raised as spin–orbit coupling raises r²SCAN's. The code is our DFT code, but for the channel's lattice and spin–orbit shift and the glass's ε∞, which are VASP's.", "check_against_measurements": {"summary": "This method failed its check, against internal photoemission from one group on 12 channels and photoemission from seven groups on silicon. Between channels, a change in the insulator's conduction edge over the channel's valence edge was 0.68 eV off (root mean square), where 0.5 was allowed and predicting no change gives 0.70. A change of insulator was 0.69 eV off for electrons, against 0.64, and 0.87 for holes, against 0.92. Without silica, both were about twice as far off as predicting no change. Against internal photoemission, the conduction edges of insulators other than silica lay 0.5 eV too low on silicon, on average, and 0.5 eV too high on germanium. Barriers for holes were 0.7 eV too high on average, and Al₂O₃'s and HfO₂'s on silicon 0.9 to 2.3 eV too high. Nine of the alloy channels weren't compared, SiGe among them. The channel's gap, which the barrier for electrons subtracts, is unchecked, as are the density, the permittivity and the bonds.", "properties": {}}, "known_limit": "Where our DFT code holds a lanthanide's 4f shell in the core, it uses pslibrary's PAW files with an added f projector. That projector was set by agreement with VASP, so a repeat in VASP isn't wholly independent.", "caveats": ["The potential feels no long-range field, and it sets where the ions near the interface end up, and so the interface's dipole. Melting eight pairs again in r²SCAN moved their mean barriers by up to 0.7 eV, and the standard errors leave that out.", "A stack has a gap if r²SCAN gives it over 0.3 eV at its one k-point. The others are averaged in, and the mean is unsound if they are the majority.", "The learned potential treated Sm as Y. DFT has Sm with its 4f shell in the core, so the edges leave out any 4f levels.", "By our own rule, a cell is partly crystallised if its cations' strongest Bragg peak is over half a perfect crystal's. Glassy ones have 0.15 to 0.4 of it, and some lie between.", "The hybrid's gaps of these glasses can miss those of real films by about 2 eV either way. Silica's is 9.9 eV against a measured 8.9 (Afanas'ev and Stesmans, 2000)."], "this_stack": {"electron_barrier_ev": 2.41, "hole_barrier_ev": 2.59, "r2scan_gap_at_one_k_point_ev": 1.057}, "mean_of_all_stacks": {"electron_barrier_ev": 2.114, "hole_barrier_ev": 2.889, "percent_with_a_gap": 100.0}, "partly_crystallised": false, "strongest_bragg_peak_of_the_cations": 0.203, "mean_atom_of_the_channel_faces": {"bonds_to_insulator_anions": 2.062, "bonds_to_insulator_cations": 0.0, "bonds_along_the_face": 0.0, "share_with_under_four_bonds": 0.0}, "largest_force_left_ev_angstrom": 0.133, "quench_ps": 13.8, "structure_from_learned_potential": {"lattice_angstrom": [[10.88, 0.0, 0.0], [0.0, 10.88, 0.0], [0.0, 0.0, 30.165]], "sites_fractional": [["Si", 0.9791, 0.9797, 0.4465], ["Si", 0.2658, 0.2785, 0.4488], ["Si", 0.0115, 0.5315, 0.4551], ["Si", 0.2308, 0.726, 0.4497], ["Si", 0.5238, 0.0245, 0.4533], ["Si", 0.7252, 0.2358, 0.4481], ["Si", 0.4769, 0.48, 0.4553], ["Si", 0.7664, 0.7827, 0.4565], ["Si", 0.1168, 0.3839, 0.4081], ["Si", 0.3759, 0.128, 0.408], ["Si", 0.1242, 0.8705, 0.4053], ["Si", 0.3769, 0.6221, 0.4072], ["Si", 0.6159, 0.3776, 0.4058], ["Si", 0.8711, 0.1266, 0.4052], ["Si", 0.6264, 0.8807, 0.4076], ["Si", 0.8689, 0.6335, 0.4091], ["Si", 0.0002, 0.2521, 0.3619], ["Si", 0.2511, 0.0005, 0.3623], ["Si", 0.9974, 0.7476, 0.3605], ["Si", 0.2486, 0.5006, 0.3613], ["Si", 0.4977, 0.2494, 0.3603], ["Si", 0.7491, 0.0005, 0.3601], ["Si", 0.5015, 0.7512, 0.3627], ["Si", 0.749, 0.5022, 0.3627], ["Si", 0.125, 0.125, 0.3156], ["Si", 0.375, 0.375, 0.3156], ["Si", 0.125, 0.625, 0.3156], ["Si", 0.375, 0.875, 0.3156], ["Si", 0.625, 0.125, 0.3156], ["Si", 0.875, 0.375, 0.3156], ["Si", 0.625, 0.625, 0.3156], ["Si", 0.875, 0.875, 0.3156], ["Si", 0.0, 0.0, 0.2705], ["Si", 0.25, 0.25, 0.2705], ["Si", 0.0, 0.5, 0.2705], ["Si", 0.25, 0.75, 0.2705], ["Si", 0.5, 0.0, 0.2705], ["Si", 0.75, 0.25, 0.2705], ["Si", 0.5, 0.5, 0.2705], ["Si", 0.75, 0.75, 0.2705], ["Si", 0.125, 0.375, 0.2254], ["Si", 0.375, 0.125, 0.2254], ["Si", 0.125, 0.875, 0.2254], ["Si", 0.375, 0.625, 0.2254], ["Si", 0.625, 0.375, 0.2254], ["Si", 0.875, 0.125, 0.2254], ["Si", 0.625, 0.875, 0.2254], ["Si", 0.875, 0.625, 0.2254], ["Si", 0.0, 0.25, 0.1803], ["Si", 0.25, 0.0, 0.1803], ["Si", 0.0, 0.75, 0.1803], ["Si", 0.25, 0.5, 0.1803], ["Si", 0.5, 0.25, 0.1803], ["Si", 0.75, 0.0, 0.1803], ["Si", 0.5, 0.75, 0.1803], ["Si", 0.75, 0.5, 0.1803], ["Si", 0.125, 0.125, 0.1353], ["Si", 0.375, 0.375, 0.1353], ["Si", 0.125, 0.625, 0.1353], ["Si", 0.375, 0.875, 0.1353], ["Si", 0.625, 0.125, 0.1353], ["Si", 0.875, 0.375, 0.1353], ["Si", 0.625, 0.625, 0.1353], ["Si", 0.875, 0.875, 0.1353], ["Si", 0.008, 0.9987, 0.0889], ["Si", 0.2486, 0.2464, 0.0895], ["Si", 0.9984, 0.5032, 0.0894], ["Si", 0.2511, 0.7485, 0.089], ["Si", 0.5068, 0.9949, 0.0894], ["Si", 0.751, 0.2505, 0.0884], ["Si", 0.5057, 0.4988, 0.0895], ["Si", 0.7523, 0.7456, 0.0878], ["Si", 0.122, 0.3748, 0.045], ["Si", 0.3824, 0.1223, 0.046], ["Si", 0.1387, 0.879, 0.0412], ["Si", 0.3802, 0.624, 0.0447], ["Si", 0.6352, 0.3843, 0.0418], ["Si", 0.8855, 0.1265, 0.0443], ["Si", 0.6274, 0.8684, 0.0404], ["Si", 0.8739, 0.6192, 0.0403], ["Si", 0.9922, 0.2666, 0.9954], ["Si", 0.2983, 0.9758, 0.9956], ["Si", 0.9872, 0.7762, 0.9998], ["Si", 0.2688, 0.4793, 0.003], ["Si", 0.4821, 0.2736, 0.0028], ["Si", 0.7737, 0.9879, 0.0009], ["Si", 0.4895, 0.7497, 0.9934], ["Si", 0.7788, 0.469, 0.9805], ["O", 0.5398, 0.1851, 0.7702], ["Sm", 0.7457, 0.5046, 0.5217], ["Sm", 0.5842, 0.0182, 0.6512], ["O", 0.1278, 0.6249, 0.4641], ["Sm", 0.9522, 0.7981, 0.6794], ["B", 0.8523, 0.7153, 0.8293], ["O", 0.5403, 0.5361, 0.4995], ["O", 0.3781, 0.0102, 0.6344], ["O", 0.65, 0.407, 0.789], ["B", 0.6645, 0.4754, 0.8264], ["Sm", 0.3071, 0.2331, 0.9202], ["O", 0.4972, 0.8959, 0.7652], ["O", 0.7515, 0.0439, 0.9516], ["O", 0.9292, 0.826, 0.5997], ["O", 0.4929, 0.6157, 0.7454], ["O", 0.6702, 0.2318, 0.857], ["O", 0.906, 0.1959, 0.8949], ["O", 0.325, 0.8589, 0.566], ["O", 0.5236, 0.6706, 0.9489], ["Sm", 0.9396, 0.966, 0.7855], ["B", 0.2084, 0.9737, 0.7436], ["O", 0.0314, 0.6622, 0.7276], ["Sm", 0.6553, 0.2854, 0.7204], ["B", 0.1498, 0.1073, 0.5074], ["O", 0.279, 0.0432, 0.9485], ["O", 0.7238, 0.657, 0.6598], ["O", 0.5614, 0.5351, 0.8476], ["O", 0.0802, 0.3209, 0.7725], ["Sm", 0.0497, 0.9799, 0.5961], ["O", 0.1107, 0.1566, 0.6435], ["Sm", 0.851, 0.2894, 0.8315], ["O", 0.6727, 0.4355, 0.9429], ["O", 0.5746, 0.9186, 0.8469], ["O", 0.7882, 0.9526, 0.8451], ["B", 0.1335, 0.0335, 0.8664], ["O", 0.3773, 0.481, 0.6328], ["Sm", 0.4028, 0.0617, 0.5663], ["O", 0.2197, 0.5381, 0.9566], ["O", 0.7666, 0.9152, 0.6631], ["O", 0.853, 0.5685, 0.9478], ["Sm", 0.7435, 0.7802, 0.6047], ["O", 0.5881, 0.1433, 0.5876], ["O", 0.7748, 0.9075, 0.7464], ["Sm", 0.2013, 0.7705, 0.8291], ["B", 0.0153, 0.6571, 0.7713], ["O", 0.2395, 0.6399, 0.611], ["O", 0.1918, 0.6072, 0.8733], ["B", 0.6882, 0.8966, 0.865], ["O", 0.3897, 0.7561, 0.8649], ["O", 0.6304, 0.1278, 0.4681], ["O", 0.4576, 0.6614, 0.6005], ["O", 0.7727, 0.3045, 0.4928], ["O", 0.3156, 0.9273, 0.7206], ["O", 0.6206, 0.4309, 0.6689], ["O", 0.1184, 0.8086, 0.5447], ["Sm", 0.4123, 0.9521, 0.8943], ["Sm", 0.7051, 0.2307, 0.926], ["O", 0.8675, 0.3425, 0.9781], ["Sm", 0.4819, 0.2892, 0.8257], ["O", 0.3212, 0.6906, 0.7803], ["O", 0.7034, 0.8312, 0.9035], ["O", 0.4729, 0.9659, 0.4989], ["O", 0.1401, 0.9012, 0.7708], ["B", 0.3694, 0.6479, 0.7418], ["Sm", 0.7072, 0.6193, 0.8996], ["O", 0.0822, 0.5896, 0.7994], ["O", 0.9294, 0.7419, 0.7925], ["O", 0.3958, 0.865, 0.9758], ["B", 0.1943, 0.3337, 0.752], ["Sm", 0.023, 0.6374, 0.5763], ["O", 0.7052, 0.0858, 0.7076], ["O", 0.7007, 0.7326, 0.5016], ["O", 0.1989, 0.2197, 0.4937], ["Sm", 0.1281, 0.2657, 0.5849], ["O", 0.5138, 0.2102, 0.9553], ["Sm", 0.8957, 0.9062, 0.9093], ["O", 0.4911, 0.8427, 0.6879], ["B", 0.3561, 0.5887, 0.6115], ["B", 0.0262, 0.2416, 0.9015], ["O", 0.983, 0.6162, 0.6475], ["Sm", 0.5242, 0.7277, 0.8084], ["Sm", 0.3085, 0.8231, 0.6463], ["O", 0.071, 0.2429, 0.9492], ["O", 0.9279, 0.0092, 0.7068], ["Sm", 0.3733, 0.5783, 0.9028], ["O", 0.0609, 0.0484, 0.4845], ["O", 0.5836, 0.8867, 0.5835], ["O", 0.7114, 0.3762, 0.5804], ["O", 0.8194, 0.6033, 0.5757], ["O", 0.3696, 0.3763, 0.4676], ["O", 0.3156, 0.6478, 0.7002], ["O", 0.9053, 0.706, 0.8711], ["Sm", 0.1528, 0.5281, 0.6701], ["O", 0.1229, 0.874, 0.6527], ["O", 0.8523, 0.3291, 0.6899], ["Sm", 0.7627, 0.1969, 0.5559], ["O", 0.2955, 0.768, 0.4975], ["O", 0.4174, 0.1427, 0.8721], ["O", 0.1903, 0.0683, 0.5472], ["O", 0.5024, 0.2077, 0.6738], ["O", 0.7284, 0.7095, 0.8245], ["O", 0.0762, 0.4425, 0.604], ["Sm", 0.5001, 0.7742, 0.534], ["Sm", 0.5158, 0.3275, 0.6165], ["O", 0.8764, 0.8847, 0.4681], ["O", 0.8588, 0.152, 0.7805], ["Sm", 0.5384, 0.611, 0.6754], ["O", 0.9463, 0.1504, 0.5713], ["O", 0.1782, 0.09, 0.7325], ["O", 0.2371, 0.9636, 0.8605], ["O", 0.8791, 0.8816, 0.9871], ["O", 0.0266, 0.9698, 0.8577], ["O", 0.3386, 0.3931, 0.8746], ["O", 0.7749, 0.4779, 0.8488], ["O", 0.3662, 0.3685, 0.9843], ["Sm", 0.6503, 0.0322, 0.7856], ["B", 0.4382, 0.8873, 0.7263], ["O", 0.1319, 0.1576, 0.8792], ["Sm", 0.2975, 0.1614, 0.6744], ["Sm", 0.9951, 0.2033, 0.7109], ["Sm", 0.0395, 0.575, 0.9179], ["O", 0.2972, 0.3508, 0.7778], ["O", 0.1925, 0.34, 0.7055], ["Sm", 0.1727, 0.4308, 0.8301], ["Sm", 0.814, 0.4806, 0.6415], ["B", 0.2382, 0.8141, 0.5374], ["O", 0.0391, 0.3662, 0.8812], ["B", 0.7923, 0.9817, 0.7063], ["O", 0.0334, 0.7604, 0.9481], ["O", 0.9505, 0.5113, 0.5034], ["O", 0.3337, 0.2392, 0.5969]]}, "structure_after_r2scan": {"lattice_angstrom": [[10.88, 0.0, 0.0], [0.0, 10.88, 0.0], [0.0, 0.0, 30.165]], "sites_fractional": [["Si", 0.9732, 0.982, 0.4447], ["Si", 0.2687, 0.2759, 0.4477], ["Si", 0.0136, 0.5259, 0.454], ["Si", 0.2235, 0.7251, 0.4464], ["Si", 0.5242, 0.0246, 0.4504], ["Si", 0.7239, 0.2332, 0.4435], ["Si", 0.4706, 0.482, 0.4529], ["Si", 0.7658, 0.7855, 0.4562], ["Si", 0.1166, 0.3791, 0.4079], ["Si", 0.3768, 0.1284, 0.4064], ["Si", 0.1198, 0.8727, 0.4045], ["Si", 0.3727, 0.6231, 0.4052], ["Si", 0.6128, 0.3792, 0.4047], ["Si", 0.8674, 0.1238, 0.4016], ["Si", 0.6262, 0.8792, 0.4064], ["Si", 0.8685, 0.6323, 0.4101], ["Si", 0.9998, 0.2505, 0.3608], ["Si", 0.2502, 0.0002, 0.3616], ["Si", 0.9955, 0.7467, 0.3604], ["Si", 0.2461, 0.4978, 0.3605], ["Si", 0.4972, 0.2497, 0.3591], ["Si", 0.7467, 0.9972, 0.3582], ["Si", 0.5008, 0.7502, 0.3617], ["Si", 0.7491, 0.5026, 0.3625], ["Si", 0.125, 0.125, 0.3156], ["Si", 0.375, 0.375, 0.3156], ["Si", 0.125, 0.625, 0.3156], ["Si", 0.375, 0.875, 0.3156], ["Si", 0.625, 0.125, 0.3156], ["Si", 0.875, 0.375, 0.3156], ["Si", 0.625, 0.625, 0.3156], ["Si", 0.875, 0.875, 0.3156], ["Si", 0.0, 0.0, 0.2705], ["Si", 0.25, 0.25, 0.2705], ["Si", 0.0, 0.5, 0.2705], ["Si", 0.25, 0.75, 0.2705], ["Si", 0.5, 0.0, 0.2705], ["Si", 0.75, 0.25, 0.2705], ["Si", 0.5, 0.5, 0.2705], ["Si", 0.75, 0.75, 0.2705], ["Si", 0.125, 0.375, 0.2254], ["Si", 0.375, 0.125, 0.2254], ["Si", 0.125, 0.875, 0.2254], ["Si", 0.375, 0.625, 0.2254], ["Si", 0.625, 0.375, 0.2254], ["Si", 0.875, 0.125, 0.2254], ["Si", 0.625, 0.875, 0.2254], ["Si", 0.875, 0.625, 0.2254], ["Si", 0.0, 0.25, 0.1803], ["Si", 0.25, 0.0, 0.1803], ["Si", 0.0, 0.75, 0.1803], ["Si", 0.25, 0.5, 0.1803], ["Si", 0.5, 0.25, 0.1803], ["Si", 0.75, 0.0, 0.1803], ["Si", 0.5, 0.75, 0.1803], ["Si", 0.75, 0.5, 0.1803], ["Si", 0.125, 0.125, 0.1353], ["Si", 0.375, 0.375, 0.1353], ["Si", 0.125, 0.625, 0.1353], ["Si", 0.375, 0.875, 0.1353], ["Si", 0.625, 0.125, 0.1353], ["Si", 0.875, 0.375, 0.1353], ["Si", 0.625, 0.625, 0.1353], ["Si", 0.875, 0.875, 0.1353], ["Si", 0.0074, 0.9988, 0.0899], ["Si", 0.248, 0.2457, 0.0909], ["Si", 0.9976, 0.5038, 0.0905], ["Si", 0.2508, 0.7483, 0.0902], ["Si", 0.5053, 0.9956, 0.0905], ["Si", 0.7512, 0.2501, 0.0899], ["Si", 0.5064, 0.4975, 0.0905], ["Si", 0.754, 0.7451, 0.0892], ["Si", 0.1194, 0.3719, 0.0473], ["Si", 0.3785, 0.1218, 0.0478], ["Si", 0.1353, 0.877, 0.0432], ["Si", 0.3793, 0.6225, 0.0469], ["Si", 0.6364, 0.3819, 0.0439], ["Si", 0.8844, 0.1277, 0.046], ["Si", 0.6277, 0.8689, 0.0435], ["Si", 0.8747, 0.6194, 0.0417], ["Si", 0.9883, 0.2672, 0.9971], ["Si", 0.2917, 0.974, 0.9996], ["Si", 0.985, 0.777, 0.001], ["Si", 0.2658, 0.4777, 0.0068], ["Si", 0.4816, 0.2728, 0.007], ["Si", 0.7726, 0.9876, 0.0042], ["Si", 0.4895, 0.7524, 0.9985], ["Si", 0.7737, 0.476, 0.9872], ["O", 0.5322, 0.1807, 0.7685], ["Sm", 0.7427, 0.4993, 0.5141], ["Sm", 0.5738, 0.0191, 0.646], ["O", 0.1281, 0.6208, 0.4638], ["Sm", 0.9215, 0.7804, 0.6802], ["B", 0.8531, 0.7133, 0.8309], ["O", 0.5295, 0.5438, 0.4971], ["O", 0.3618, 0.0087, 0.6306], ["O", 0.6695, 0.3994, 0.7928], ["B", 0.673, 0.4647, 0.8315], ["Sm", 0.3046, 0.2268, 0.9258], ["O", 0.4832, 0.8814, 0.7639], ["O", 0.7459, 0.0485, 0.9562], ["O", 0.9234, 0.8141, 0.5973], ["O", 0.4876, 0.5999, 0.7436], ["O", 0.6732, 0.2194, 0.8574], ["O", 0.9099, 0.1674, 0.8965], ["O", 0.3092, 0.8528, 0.5634], ["O", 0.5251, 0.6837, 0.9522], ["Sm", 0.948, 0.9597, 0.7784], ["B", 0.2037, 0.9649, 0.7419], ["O", 0.0158, 0.6368, 0.7292], ["Sm", 0.6487, 0.2905, 0.7187], ["B", 0.1439, 0.1053, 0.5045], ["O", 0.2681, 0.0308, 0.9511], ["O", 0.7294, 0.6631, 0.6562], ["O", 0.5642, 0.5181, 0.8499], ["O", 0.0682, 0.308, 0.776], ["Sm", 0.0386, 0.9764, 0.5985], ["O", 0.1023, 0.155, 0.6427], ["Sm", 0.8581, 0.2807, 0.8298], ["O", 0.6649, 0.4437, 0.9494], ["O", 0.5757, 0.9106, 0.8433], ["O", 0.7906, 0.9463, 0.8408], ["B", 0.1411, 0.0271, 0.865], ["O", 0.3564, 0.4758, 0.6353], ["Sm", 0.389, 0.059, 0.5602], ["O", 0.2122, 0.5301, 0.9602], ["O", 0.7576, 0.9199, 0.6551], ["O", 0.843, 0.5795, 0.9534], ["Sm", 0.7333, 0.7772, 0.5945], ["O", 0.5739, 0.1429, 0.5828], ["O", 0.7753, 0.8963, 0.7373], ["Sm", 0.196, 0.764, 0.8305], ["B", 0.0039, 0.643, 0.7731], ["O", 0.2264, 0.6295, 0.6062], ["O", 0.1913, 0.5995, 0.8762], ["B", 0.6894, 0.8966, 0.862], ["O", 0.3918, 0.746, 0.8663], ["O", 0.631, 0.1274, 0.4678], ["O", 0.446, 0.6434, 0.5967], ["O", 0.7841, 0.3012, 0.486], ["O", 0.315, 0.9431, 0.7172], ["O", 0.6159, 0.4339, 0.6636], ["O", 0.1045, 0.8091, 0.539], ["Sm", 0.4232, 0.9406, 0.8987], ["Sm", 0.7043, 0.2389, 0.9281], ["O", 0.8706, 0.3522, 0.9791], ["Sm", 0.4838, 0.2831, 0.828], ["O", 0.3145, 0.6535, 0.7835], ["O", 0.7017, 0.8463, 0.9033], ["O", 0.468, 0.9617, 0.4943], ["O", 0.1489, 0.8761, 0.7662], ["B", 0.3628, 0.6313, 0.7425], ["Sm", 0.7013, 0.6272, 0.9039], ["O", 0.0653, 0.5792, 0.8039], ["O", 0.9244, 0.7376, 0.7922], ["O", 0.3941, 0.8658, 0.9828], ["B", 0.1813, 0.3201, 0.7542], ["Sm", 0.0204, 0.632, 0.5719], ["O", 0.7021, 0.0853, 0.7037], ["O", 0.7003, 0.7384, 0.5019], ["O", 0.213, 0.2095, 0.4933], ["Sm", 0.1136, 0.264, 0.581], ["O", 0.5127, 0.209, 0.9596], ["Sm", 0.8977, 0.9299, 0.909], ["O", 0.4849, 0.842, 0.6859], ["B", 0.3416, 0.5774, 0.6097], ["B", 0.0263, 0.2241, 0.9029], ["O", 0.977, 0.6124, 0.6454], ["Sm", 0.5225, 0.7122, 0.808], ["Sm", 0.2977, 0.8166, 0.6433], ["O", 0.0663, 0.2306, 0.9518], ["O", 0.9208, 0.0071, 0.6981], ["Sm", 0.373, 0.5699, 0.908], ["O", 0.0473, 0.0692, 0.4797], ["O", 0.5595, 0.8852, 0.5802], ["O", 0.7029, 0.3689, 0.5725], ["O", 0.8128, 0.596, 0.5706], ["O", 0.3682, 0.3762, 0.4678], ["O", 0.308, 0.6489, 0.7017], ["O", 0.9077, 0.7095, 0.872], ["Sm", 0.1424, 0.5231, 0.6723], ["O", 0.1105, 0.8593, 0.6556], ["O", 0.8418, 0.3356, 0.6911], ["Sm", 0.7504, 0.1826, 0.5473], ["O", 0.2856, 0.773, 0.4935], ["O", 0.4238, 0.1361, 0.8772], ["O", 0.1723, 0.0581, 0.5442], ["O", 0.4957, 0.211, 0.6703], ["O", 0.7296, 0.7, 0.8267], ["O", 0.0445, 0.4309, 0.607], ["Sm", 0.4859, 0.7624, 0.528], ["Sm", 0.5055, 0.3317, 0.6101], ["O", 0.8728, 0.8898, 0.4692], ["O", 0.8503, 0.1427, 0.7761], ["Sm", 0.5364, 0.617, 0.672], ["O", 0.9313, 0.1444, 0.5723], ["O", 0.1556, 0.0782, 0.7367], ["O", 0.246, 0.9593, 0.8614], ["O", 0.8771, 0.8827, 0.9893], ["O", 0.0368, 0.9642, 0.8522], ["O", 0.3388, 0.3846, 0.8772], ["O", 0.7779, 0.4672, 0.8572], ["O", 0.3682, 0.3708, 0.989], ["Sm", 0.6506, 0.0245, 0.781], ["B", 0.4308, 0.8854, 0.7239], ["O", 0.1345, 0.148, 0.8811], ["Sm", 0.2903, 0.158, 0.6753], ["Sm", 0.9841, 0.203, 0.708], ["Sm", 0.0286, 0.5692, 0.9196], ["O", 0.2877, 0.3326, 0.778], ["O", 0.1759, 0.3312, 0.708], ["Sm", 0.1709, 0.4212, 0.8323], ["Sm", 0.8159, 0.4717, 0.6352], ["B", 0.2242, 0.8148, 0.5332], ["O", 0.0317, 0.3486, 0.8834], ["B", 0.788, 0.9818, 0.6984], ["O", 0.0345, 0.7608, 0.9502], ["O", 0.9594, 0.5004, 0.503], ["O", 0.3195, 0.2391, 0.5943]]}, "definitions": "The barrier for holes is the channel's valence edge less the insulator's, and that for electrons is the insulator's conduction edge less the channel's. By our own rule, the glass's valence edge passes over one filled level for every 20 anions, which in oxides usually puts it 0.2 to 0.7 eV under the highest, and with nitrogen can put it further. Its conduction edge passes over up to as many empty levels that are spread over fewer than ten atoms.", "run_times": ["r²SCAN and HSE06 on the channel's crystal in our DFT code (8 atoms): 26 s on 16 vCPUs (Intel Xeon).", "melt, quench and vibrations of the glass with PET-MAD, 6 runs (100 atoms): 1,105 to 3,260 s each on 4 vCPUs (AMD EPYC, Intel Xeon).", "r²SCAN relaxation of the glass in our DFT code, 6 runs (100 atoms): 294 to 645 s each on 16 vCPUs (AMD EPYC, Intel Xeon).", "levels of the glass in our DFT code, once with HSE06 and twice with dielectric-dependent PBE0, 6 runs (100 atoms): 169 to 279 s each on 16 vCPUs (AMD EPYC, Intel Xeon).", "melt and quench of the insulator on the channel with PET-MAD, 10 runs (219 atoms): 625 to 1,197 s each on 16 vCPUs (AMD EPYC, Intel Xeon).", "r²SCAN relaxation of the stack in our DFT code, 10 runs (219 atoms): 126 to 310 s each on 16 vCPUs (AMD EPYC, Intel Xeon)."]}